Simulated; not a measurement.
{"formula": "PmZnSbO", "space_group": "P4/nmm", "property": "electric field gradients and quadrupole couplings", "method": {"name": "r²SCAN", "program": "our DFT code", "known_error": "In our tests on 74 crystals, 83 quadrupole couplings of various elements lay typically 10% from the measured ones, and within 25% four times in five, though small ones can be far off."}, "notes": ["The gradients are for atoms at rest. Vzz is the tensor's principal value of largest size. A coupling is the size of eQVzz/h, for the isotope's tabulated quadrupole moment Q (Stone, IAEA, INDC(NDS)-0833, 2021).", "Spin–orbit coupling is left out, which can move the gradients at and beside Sb. In our tests it moved some heavy elements' by next to nothing, and Bi's in Bi₂Se₃ by over half.", "Any hyperfine field from the 4f moments of Pm is left out.", "The remaining notes are on the crystal's structure and ground state.", "Pm is calculated as trivalent, with its 4f electrons held in the core, so their moment and levels are left out. Its PAW file is pslibrary's, regenerated with an added f projector that was set by agreement with VASP.", "With spin–orbit coupling a gap in r²SCAN is usually too narrow, so it needn't be nearer the real one than the gap without.", "The ground state's values with spin–orbit coupling are our DFT code's without it, plus the changes that VASP finds in r²SCAN, since our DFT code can't add it with our PAW files that hold 4f electrons in the core."], "caution": "The crystal's structure or ground state is in some doubt; see the notes after the results.", "values": {"sites": {"Pm": {"Vzz_1e21_V_per_m2": null}, "Zn": {"Vzz_1e21_V_per_m2": -0.98, "asymmetry": 0.0, "isotope": "67Zn", "quadrupole_coupling_size_MHz": 2.88, "highest_NQR_line_MHz": 0.865}, "Sb": {"Vzz_1e21_V_per_m2": 4.92, "asymmetry": 0.0, "Vzz_axis": "along c", "isotope": "121Sb", "quadrupole_coupling_size_MHz": 64.6, "highest_NQR_line_MHz": 19.4}, "O": {"Vzz_1e21_V_per_m2": 0.011, "asymmetry": 0.0, "isotope": "17O", "quadrupole_coupling_size_MHz": 0.007, "highest_NQR_line_MHz": 0.0021}}}, "structure": {"origin_choice": 2, "cell": {"a": 4.148, "c": 9.533}, "sites": [["Pm", "2c", 0.25, 0.25, 0.3844], ["Zn", "2a", 0.75, 0.25, 0], ["Sb", "2c", 0.25, 0.25, 0.8175], ["O", "2b", 0.75, 0.25, 0.5]], "relaxed_in": "r²SCAN", "starting_structure": "a guess, made by putting other elements into another crystal's structure, and relaxing or resizing it with learned potentials"}, "ground_state": {"method": "r²SCAN", "program": "our DFT code", "energy_above_hull_meV_per_atom": 0, "magnetic_order_without_4f_moments": "none"}, "notes_on_the_results": {"notes": ["In 10²¹ V/m², Vzz comes out as +15.1 (asymmetry 0.00) at Pm. That isn't given as a value, since the 4f electrons are frozen as a round shell, which leaves out their own gradient.", "By Löwdin's projections, Sb's p orbital along the axis of Vzz holds 1.46 electrons, and the two across it 1.49 each on average. These counts move charge from anions to cations, so they compare only between sites with like neighbours, and to about 0.03 electron. In our tests an imbalance of under 0.2 electron followed the gradient poorly.", "The remaining notes are on the crystal's structure and ground state.", "The ground state's band edges weren't searched for again with spin–orbit coupling, so its gap with that may be too wide.", "Without spin–orbit coupling, a narrow gap in r²SCAN of a compound of Sb, Te, Hg or Tl can be too wide as well as too narrow."]}, "run_times": {"this_property": ["Our DFT code, r²SCAN single point with electric field gradients (8 atoms, 256 k-points): 13 s on 4 vCPUs (Intel Xeon).", "Our DFT code, r²SCAN single point (8 atoms, 256 k-points): 16 s on 4 vCPUs (Intel Xeon).", "Together these used 1.9 vCPU-minutes."]}}